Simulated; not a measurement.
{"formula": "FeGa3", "space_group": "P4_2/mnm", "property": "sound speeds, the Debye temperature, and rough estimates of the thermal conductivity", "method": {"name": "Christoffel's equation for sound, starting from the crystal as relaxed in rev-vdW-DF2", "program": "VASP 6.6.1", "run_in": "rev-vdW-DF2", "by_quantity": ["Debye temperature, longitudinal speed of sound, transverse speed of sound: rev-vdW-DF2, from the elastic constants"], "in_general": "The elastic constants, from strained cells in the ground state's own method, give the speeds and the Debye temperature. Cahill's model gives the conductivity of a glass, and Slack's formula a rough one for the crystal, with no scattering calculated and the anharmonicity guessed from Poisson's ratio. In our test on 51 measured crystals, with r²SCAN's elastic constants, Slack's was typically off by a factor of 2.6, either way. The ground state's own program gives the stresses. Our own scripts fit the elastic constants to them, and apply the published formulas."}, "values": {"longitudinal_sound_speed_of_a_polycrystal_in_km/s": 5.3, "shear_sound_speed_of_a_polycrystal_in_km/s": 3.12, "Debye_mean_of_the_sound_speeds_in_km/s": 3.44, "highest_sound_speed_in_any_direction_in_km/s": 5.57, "lowest_sound_speed_in_any_direction_in_km/s": 2.6, "acoustic_impedance_of_a_polycrystal_in_MRayl": 36.7, "Debye_temperature_from_the_elastic_constants_in_K": 407, "least_lattice_thermal_conductivity_at_300_K_by_Cahill's_model_in_W/(m_K)": 0.91, "lattice_thermal_conductivity_at_300_K_by_Slack's_formula_in_W/(m_K)": 9.3}, "structure": {"cell": {"a": 6.236, "c": 6.544}, "sites": [["Fe", "4f", 0.1567, 0.1567, 0], ["Ga", "4c", 0, 0.5, 0], ["Ga", "8j", 0.3447, 0.3447, 0.2626]], "relaxed_in": "rev-vdW-DF2", "starting_structure": "a measured one from the Crystallography Open Database"}, "notes_on_the_results": {"notes": ["Sound, from the elastic constants by VASP's rev-vdW-DF2: in a polycrystal 5.30 km/s lengthwise and 3.12 in shear, from a bulk modulus of 105 GPa, a shear modulus of 67.3 GPa and a density of 6.92 g/cm³. Its acoustic impedance is 36.7 MRayl.", "The three waves' speeds in km/s are 5.25, 3.41 and 3.41 along a; 4.59, 3.41 and 3.41 along c. Over all directions they range from 2.60 to 5.57.", "Debye temperature: 407 K, from a mean speed of 3.44 km/s, which is over the single crystal's directions and weights the slowest waves most.", "Cahill's model gives 0.91 W/(m K) at 300 K for the conductivity that its lattice would have as a glass, which is roughly the least that it could have.", "Slack's formula gives 9.3 W/(m K) at 300 K, for 16 atoms in the primitive cell and a Grüneisen parameter of 1.43, which is only guessed from Poisson's ratio, 0.24. No scattering of phonons was calculated."]}, "run_times": {"this_calculation": ["The learned potential PET-OMat, finite-difference Hessian to precondition DFT's relaxation, 4 runs (16 atoms): 9 to 11 s each on 4 vCPUs (AMD EPYC), summing to 39 s.", "VASP, rev-vdW-DF2 relaxation in a fixed cell for the elastic constants, 4 runs (16 atoms, 9×9×9 k-mesh): from 17 min (3 steps) to 25 min (2 steps) on 32 vCPUs (AMD EPYC), summing to 82 min.", "Together these used 44 vCPU-hours."]}}